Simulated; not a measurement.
{"material": "RuAl(110) on HfO₂(001) (tetragonal zirconia structure)", "family": "metal films on oxides and halides", "design": {"metal": "RuAl(110)", "substrate": "t-HfO2(001)"}, "interface": "RuAl(110) on HfO₂(001) (tetragonal zirconia structure)", "metal_structure": "caesium chloride", "model": "A clean film on a clean face, at 0 K. It is strained to a common cell with at least six of its atoms to a layer, and never to a smaller one or a multiple of that, even where the two lattices match, so it usually meets the face at many different sites. The work of adhesion is the work to part them, or twice the metal's surface energy if that is less. The contact angle follows from it by the Young–Dupré equation.", "method": "r²SCAN+rVV10 with PAW at 450 eV, in the DFT code. The learned potential PET-MAD searched for the face's reconstruction and the film's placing, and DFT relaxed the lowest that it found, with the ceramic's lower half held and the film's outer layers rigid. There is no dipole correction. Each material's crystal and surface energy, and an insulator's band edges, were calculated once beforehand, and aren't among this design's timed runs.", "check_against_measurements": {"summary": "The work of adhesion was compared with published wetting, mostly read at second hand (Harding 1970, Ogino 1973, Li 1992, Gladkikh 2015, and others). Nearly all is of liquid drops, whose works were divided by 0.78, the median ratio of the liquids' measured tensions to the calculated surface energies. On 46 pairs, changes were 0.73 J/m² off, against 0.84 for predicting none, but changes of substrate alone were no better than predicting none, and Fe, Co and Ni on silica came out about 1 J/m² too low. So the least change is supported only for a change of metal. A single contact angle, fitted to all pairs, does better, at 0.60. Pairs that reacted in the laboratory were left out, though some are allowed here, such as Ti on MgO. The angle was not scored, and the height and the barrier are unchecked. Three pairs that were found later, on Y₂O₃ and BaTiO₃, were missed by 0.4 to 0.6 J/m², and leave those figures nearly as they are. Only 16 of the listed crystals were compared, so the rest are unchecked, as are films of Sb, Bi and compounds.", "properties": {"work of adhesion": {"bar": "missed, with an error in a change of 0.73 J/m² where at most 0.45 was allowed, and 73% of signs right where 80% were needed", "least_change_taken_as_resolved": "0.8 J/m²"}}, "failed": {"a work of adhesion's change between two substrates": "an error in a change of 0.68 J/m², against a bar of 0.45 and 0.60 for predicting no change"}}, "warnings": ["The film is perfectly ordered, and none of its elements is let gather at a face. Its contact angle is only formal."], "work_of_adhesion_J_per_m2": 1.52, "work_to_part_J_per_m2": 1.52, "work_to_part_before_sides_relax_J_per_m2": 2.07, "work_to_part_by_PET_MAD_J_per_m2": 1.24, "given_back_as_sides_relax_J_per_m2": {"film": 0.14, "ceramic": 0.41}, "contact_angle_degrees": 116, "metal_surface_energy_J_per_m2": 2.7, "ceramic_surface_energy_mean_of_both_faces_J_per_m2": 1.74, "first_layer_above_highest_ceramic_atom_angstrom": 1.71, "first_layer_to_nearest_ceramic_atom": {"Al–O": {"least_angstrom": 1.87, "mean_angstrom": 2.35, "film_atoms": 6, "film_atoms_near_the_least": 4, "near_means_within_angstrom": 0.35}, "Al–Hf": {"least_angstrom": 3.06, "mean_angstrom": 3.18, "film_atoms": 6, "film_atoms_near_the_least": 6, "near_means_within_angstrom": 0.35}, "Ru–O": {"least_angstrom": 2.04, "mean_angstrom": 2.37, "film_atoms": 6, "film_atoms_near_the_least": 4, "near_means_within_angstrom": 0.35}, "Ru–Hf": {"least_angstrom": 2.8, "mean_angstrom": 3.13, "film_atoms": 6, "film_atoms_near_the_least": 2, "near_means_within_angstrom": 0.35}}, "in_the_top_angstrom_of_a_cell_of_the_bare_face": "1 O and 1 Hf", "area_angstrom2": 76.4, "film_principal_strains": [0.0381, -0.0213], "angle_as_laid_between_film_shortest_in_plane_bond_and_face_shortest_repeat_degrees": 26.6, "k_mesh": [5, 2, 1], "electron_barrier_with_HSE06_edges_eV": 1.87, "ceramic_HSE06_gap_on_its_mesh_eV": 6.36, "barrier_range_over_the_middle_atoms_eV": 0.57, "barrier_definition": "The bulk's HSE06 conduction edge, lined up on the electrostatic potential at the slab's middle atoms, less the slab's r²SCAN+rVV10 Fermi level. The range is the span of those atoms' line-ups. That span is between single sites of a thin, relaxed slab, and isn't the mean's error. In 173 test designs the innermost atoms alone moved the mean by at most about 0.25 eV.", "bulk_HSE06_and_r2SCAN_edges_seconds_on_16_CPUs": 11, "crystals": ["RuAl is indexed in Pm-3m, with a = 2.977 Å, as DFT relaxed it. It started from the Crystallography Open Database's entry 1527371, which PET-MAD relaxed first."], "structure_relaxed_by_PET_MAD": {"cell_angstrom": [[3.569, 3.569, 0.0], [-10.706, 10.706, 0.0], [0.0, 0.0, 29.013]], "elements": ["O", "O", "O", "O", "O", "O", "Hf", "Hf", "Hf", "Hf", "Hf", "Hf", "O", "O", "O", "O", "O", "O", "O", "O", "O", "O", "O", "O", "Hf", "Hf", "Hf", "Hf", "Hf", "Hf", "O", "O", "O", "O", "O", "O", "O", "O", "O", "O", "O", "O", "Hf", "Hf", "Hf", "Hf", "Hf", "Hf", "O", "O", "O", "O", "O", "O", "O", "O", "O", "O", "O", "O", "Hf", "Hf", "Hf", "Hf", "Hf", "Hf", "O", "O", "O", "O", "O", "O", "Al", "Al", "Al", "Al", "Al", "Al", "Ru", "Ru", "Ru", "Ru", "Ru", "Ru", "Al", "Al", "Al", "Al", "Al", "Al", "Ru", "Ru", "Ru", "Ru", "Ru", "Ru", "Al", "Al", "Al", "Al", "Al", "Al", "Ru", "Ru", "Ru", "Ru", "Ru", "Ru", "Al", "Al", "Al", "Al", "Al", "Al", "Ru", "Ru", "Ru", "Ru", "Ru", "Ru"], "positions_angstrom": [[-5.413, 7.14, 5.5], [-5.413, 10.708, 5.5], [-1.844, 3.571, 5.5], [-1.844, 7.14, 5.5], [-8.982, 10.708, 5.5], [1.724, 3.571, 5.5], [-3.631, 10.708, 6.44], [-7.2, 10.708, 6.44], [-0.062, 7.139, 6.44], [-3.631, 7.139, 6.44], [3.506, 3.571, 6.44], [-0.062, 3.571, 6.44], [-7.196, 8.924, 7.374], [-7.196, 12.492, 7.374], [-3.628, 5.355, 7.374], [-3.628, 8.924, 7.374], [-0.059, 1.786, 7.374], [-0.059, 5.355, 7.374], [-5.396, 7.139, 8.092], [-5.396, 10.708, 8.092], [-1.828, 3.57, 8.092], [-1.828, 7.139, 8.092], [-8.965, 10.708, 8.092], [1.741, 3.57, 8.092], [-5.349, 8.923, 9.068], [-8.918, 8.923, 9.068], [-1.78, 5.355, 9.068], [-5.349, 5.355, 9.068], [-8.918, 12.492, 9.068], [-1.78, 1.786, 9.068], [-7.137, 8.922, 10.091], [-7.137, 12.49, 10.091], [-3.569, 5.353, 10.091], [-3.569, 8.922, 10.091], [0.0, 1.784, 10.091], [0.0, 5.353, 10.091], [-5.388, 7.085, 10.735], [-5.346, 10.687, 10.735], [-1.824, 3.507, 10.766], [-1.742, 7.193, 10.765], [-8.924, 10.719, 10.734], [1.824, 3.617, 10.732], [-7.154, 7.01, 11.733], [-7.135, 10.696, 11.652], [-3.568, 3.557, 11.84], [-3.559, 7.069, 11.577], [-10.685, 10.814, 11.731], [-0.004, 3.621, 11.575], [-7.158, 8.881, 12.685], [-7.112, 12.512, 12.685], [-3.252, 5.421, 12.634], [-3.868, 8.739, 12.702], [0.31, 1.949, 12.695], [-0.313, 5.265, 12.635], [-5.684, 6.916, 13.472], [-5.383, 10.679, 13.413], [-2.041, 3.395, 13.627], [-1.522, 7.29, 13.626], [-8.886, 10.714, 13.414], [2.122, 3.775, 13.473], [-5.446, 8.802, 14.175], [-5.354, 12.482, 14.279], [-1.785, 5.343, 14.271], [-1.876, 8.924, 14.718], [1.879, 1.887, 14.172], [1.874, 5.331, 14.723], [-7.164, 8.93, 15.299], [-7.11, 12.474, 15.301], [-3.554, 5.812, 15.119], [-3.892, 8.712, 15.494], [0.328, 1.985, 15.489], [-0.015, 4.881, 15.121], [-2.053, 3.338, 17.383], [0.89, 2.788, 17.209], [-1.512, 7.35, 17.384], [-7.395, 8.642, 17.176], [-4.454, 7.898, 17.21], [-6.866, 12.756, 17.177], [-0.248, 5.129, 17.131], [-0.806, 0.901, 17.195], [-3.32, 5.563, 17.13], [-5.616, 10.471, 17.353], [-6.327, 6.217, 17.19], [-8.642, 10.929, 17.351], [-1.78, 5.346, 19.311], [1.219, 4.784, 19.288], [-4.783, 5.909, 19.287], [-7.134, 10.699, 19.357], [-4.155, 10.094, 19.353], [-10.111, 11.304, 19.351], [-0.559, 3.007, 19.326], [-8.332, 13.105, 19.266], [-3.565, 3.563, 19.369], [-5.934, 8.294, 19.266], [-3.002, 7.686, 19.325], [-8.918, 8.916, 19.316], [-2.078, 3.265, 21.408], [0.896, 2.67, 21.408], [-1.483, 7.429, 21.408], [-7.431, 8.618, 21.408], [-4.457, 8.023, 21.408], [-6.836, 12.782, 21.408], [-0.294, 5.05, 21.408], [-0.889, 0.886, 21.408], [-3.268, 5.644, 21.408], [-5.647, 10.402, 21.408], [-6.242, 6.239, 21.408], [-8.62, 10.997, 21.408], [-1.781, 5.347, 23.513], [1.193, 4.752, 23.513], [-4.755, 5.942, 23.513], [-7.134, 10.7, 23.513], [-4.16, 10.105, 23.513], [-10.108, 11.294, 23.513], [-0.591, 2.968, 23.513], [-8.323, 13.079, 23.513], [-3.565, 3.563, 23.513], [-5.944, 8.321, 23.513], [-2.97, 7.726, 23.513], [-8.918, 8.916, 23.513]]}, "structure_relaxed_by_DFT": {"cell_angstrom": [[3.569, 3.569, 0.0], [-10.706, 10.706, 0.0], [0.0, 0.0, 29.013]], "elements": ["O", "O", "O", "O", "O", "O", "Hf", "Hf", "Hf", "Hf", "Hf", "Hf", "O", "O", "O", "O", "O", "O", "O", "O", "O", "O", "O", "O", "Hf", "Hf", "Hf", "Hf", "Hf", "Hf", "O", "O", "O", "O", "O", "O", "O", "O", "O", "O", "O", "O", "Hf", "Hf", "Hf", "Hf", "Hf", "Hf", "O", "O", "O", "O", "O", "O", "O", "O", "O", "O", "O", "O", "Hf", "Hf", "Hf", "Hf", "Hf", "Hf", "O", "O", "O", "O", "O", "O", "Al", "Al", "Al", "Al", "Al", "Al", "Ru", "Ru", "Ru", "Ru", "Ru", "Ru", "Al", "Al", "Al", "Al", "Al", "Al", "Ru", "Ru", "Ru", "Ru", "Ru", "Ru", "Al", "Al", "Al", "Al", "Al", "Al", "Ru", "Ru", "Ru", "Ru", "Ru", "Ru", "Al", "Al", "Al", "Al", "Al", "Al", "Ru", "Ru", "Ru", "Ru", "Ru", "Ru"], "positions_angstrom": [[-5.413, 7.14, 5.5], [-5.413, 10.708, 5.5], [-1.844, 3.571, 5.5], [-1.844, 7.14, 5.5], [-8.982, 10.708, 5.5], [1.724, 3.571, 5.5], [-3.631, 10.708, 6.44], [-7.2, 10.708, 6.44], [-0.062, 7.139, 6.44], [-3.631, 7.139, 6.44], [3.506, 3.571, 6.44], [-0.062, 3.571, 6.44], [-7.196, 8.924, 7.374], [-7.196, 12.492, 7.374], [-3.628, 5.355, 7.374], [-3.628, 8.924, 7.374], [-0.059, 1.786, 7.374], [-0.059, 5.355, 7.374], [-5.396, 7.139, 8.092], [-5.396, 10.708, 8.092], [-1.828, 3.57, 8.092], [-1.828, 7.139, 8.092], [-8.965, 10.708, 8.092], [1.741, 3.57, 8.092], [-5.349, 8.923, 9.068], [-8.918, 8.923, 9.068], [-1.78, 5.355, 9.068], [-5.349, 5.355, 9.068], [-8.918, 12.492, 9.068], [-1.78, 1.786, 9.068], [-7.137, 8.922, 10.091], [-7.137, 12.49, 10.091], [-3.569, 5.353, 10.091], [-3.569, 8.922, 10.091], [0.0, 1.784, 10.091], [0.0, 5.353, 10.091], [-5.364, 7.132, 10.681], [-5.337, 10.713, 10.719], [-1.796, 3.506, 10.726], [-1.767, 7.197, 10.727], [-8.932, 10.696, 10.718], [1.8, 3.57, 10.682], [-7.117, 7.12, 11.74], [-7.135, 10.701, 11.641], [-3.566, 3.564, 11.794], [-3.568, 7.129, 11.632], [-10.722, 10.711, 11.739], [0.003, 3.567, 11.634], [-7.022, 8.962, 12.661], [-7.238, 12.44, 12.667], [-3.274, 5.425, 12.576], [-3.643, 8.862, 12.729], [0.084, 1.832, 12.728], [-0.281, 5.273, 12.578], [-5.46, 7.054, 13.312], [-5.215, 10.772, 13.422], [-2.023, 3.427, 13.513], [-1.533, 7.271, 13.516], [-9.044, 10.63, 13.421], [1.9, 3.64, 13.313], [-5.355, 8.892, 14.176], [-5.354, 12.485, 14.458], [-1.781, 5.349, 14.212], [-1.871, 8.988, 14.508], [1.791, 1.802, 14.18], [1.876, 5.277, 14.505], [-7.046, 9.147, 15.24], [-7.226, 12.255, 15.248], [-3.564, 5.796, 15.018], [-3.763, 8.649, 15.406], [0.195, 2.056, 15.402], [0.001, 4.906, 15.02], [-2.044, 3.343, 17.292], [0.899, 2.813, 17.097], [-1.517, 7.356, 17.291], [-7.245, 8.578, 17.007], [-4.459, 7.884, 17.097], [-7.015, 12.838, 17.009], [-0.25, 5.16, 17.024], [-0.826, 0.921, 17.044], [-3.312, 5.539, 17.023], [-5.627, 10.593, 17.243], [-6.305, 6.212, 17.045], [-8.63, 10.822, 17.232], [-1.781, 5.349, 19.193], [1.239, 4.793, 19.162], [-4.799, 5.905, 19.162], [-7.138, 10.7, 19.287], [-4.135, 10.074, 19.232], [-10.127, 11.326, 19.226], [-0.545, 3.019, 19.208], [-8.335, 13.096, 19.146], [-3.565, 3.565, 19.251], [-5.931, 8.309, 19.144], [-3.015, 7.678, 19.208], [-8.919, 8.914, 19.106], [-2.078, 3.267, 21.275], [0.896, 2.672, 21.275], [-1.483, 7.431, 21.275], [-7.431, 8.62, 21.275], [-4.457, 8.025, 21.275], [-6.836, 12.784, 21.275], [-0.293, 5.052, 21.275], [-0.888, 0.888, 21.275], [-3.267, 5.646, 21.275], [-5.646, 10.404, 21.275], [-6.241, 6.241, 21.275], [-8.62, 10.999, 21.275], [-1.78, 5.349, 23.38], [1.194, 4.754, 23.38], [-4.754, 5.944, 23.38], [-7.133, 10.702, 23.38], [-4.159, 10.107, 23.38], [-10.107, 11.296, 23.38], [-0.591, 2.97, 23.38], [-8.323, 13.081, 23.38], [-3.564, 3.565, 23.38], [-5.944, 8.323, 23.38], [-2.97, 7.728, 23.38], [-8.917, 8.918, 23.38]]}, "run_times": ["search of a film's placings with PET-MAD (120 atoms): 171 s on 16 vCPUs (AMD EPYC).", "r²SCAN+rVV10 relaxation of a slab, 5 runs (48 to 120 atoms): 66 to 638 s each on 16 vCPUs (AMD EPYC, Intel Xeon).", "r²SCAN+rVV10 levels of a slab (120 atoms): 86 s on 16 vCPUs (AMD EPYC)."]}